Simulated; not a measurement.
{"formula": "Sc3RuPt2Ge3", "space_group": "Amm2", "property": "plasma frequency and Fermi velocity", "method": {"name": "r²SCAN", "program": "The DFT code and BoltzTraP2 26.3.1", "known_error": "In our tests on 28 metals, its plasma frequencies missed the measured ones by 13% in the median and were mostly too high, most of all in the magnets Fe and FeSn, at 1.7 and 2.6 times the measured."}, "notes": ["BoltzTraP2 interpolated the bands from 235 irreducible k-points. The sums over the Fermi surface are at 300 K, without spin–orbit coupling. The plasma frequency is Drude's, unscreened. All electrons are taken to have one mean free path λ, which isn't calculated. Correlations that make electrons heavier are left out."], "structure": {"cell": {"a": 3.927, "b": 11.503, "c": 6.674}, "sites": [["Sc", "2a", 0, 0, 0], ["Sc", "4d", 0, 0.2101, 0.3645], ["Ru", "2b", 0.5, 0, 0.3358], ["Pt", "4e", 0.5, 0.1246, 0.7016], ["Ge", "2a", 0, 0, 0.568], ["Ge", "4e", 0.5, 0.1641, 0.0803]], "relaxed_in": "r²SCAN", "starting_structure": "a calculated one from the Open Quantum Materials Database"}, "values": {"plasma_frequency_eV": 3.64, "rms_fermi_velocity_1e5_m_per_s": 4.08, "resistivity_times_mean_free_path_1e-16_ohm_m2": 16.8, "lowest_plasma_frequency_eV": 1.78, "highest_plasma_frequency_eV": 5.61, "resistivity_times_mean_free_path_along_best_axis_1e-16_ohm_m2": 7.95, "resistivity_times_mean_free_path_along_worst_axis_1e-16_ohm_m2": 48.3}, "ground_state": {"method": "r²SCAN", "program": "dft", "energy_above_hull_meV_per_atom": 23, "magnetic_order": "none"}, "notes_on_the_results": {"notes": ["The plasma frequency is 5.61 eV along a, 2.25 along b and 1.78 along c, with a root mean square of 3.64. On their own k-mesh, these sums have 0.51 states per eV and atom at the Fermi level.", "The resistivity times λ is 7.95 × 10⁻¹⁶ Ω m² along a, 31.5 along b and 48.3 along c, with a harmonic mean of 16.8."]}, "run_times": {"this_property": ["r²SCAN single point with band energies (9 atoms, 300 k-points, bands at 92 k-points): 31 s on 4 vCPUs (AMD EPYC).", "r²SCAN single point with band energies, 2 runs (9 atoms, 300 k-points): 16 s (bands at 235 k-points) and 31 s (bands at 320 k-points) on 16 vCPUs (AMD EPYC).", "BoltzTraP2, band interpolation and Boltzmann transport, 2 runs (9 atoms, 6 bands): 5 s (92 irreducible k-points) and 6 s (235 irreducible k-points) on 4 vCPUs (AMD EPYC).", "Together these used 15 vCPU-minutes."]}}